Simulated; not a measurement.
{"formula": "C9H10F6O5", "space_group": "P2_1", "property": "refractive index and optical absorption", "method": {"name": "r²SCAN+rVV10 by independent particles, moved to HSE06's gap, without excitons, local fields, phonons or spin–orbit coupling", "program": "dft", "known_error": "In our tests on three crystals of molecules or rare-gas atoms the refractive index was 6 to 9% too high, partly because their relaxed cells are denser than the measured ones."}, "notes": ["The onsets rest on HSE06's gap, which is too narrow in such crystals, and leave out excitons, which lower a real edge and so take back much of that error, or reverse it. In our two tests, that gap lay 0.3 and 0.4 eV above the measured edge of absorption.", "Coordinates of k are in the reciprocal axes of the conventional cell.", "The remaining notes are on the crystal's structure and ground state.", "In a crystal of molecules, the gap in r²SCAN+rVV10 was typically 35 to 45% narrower than by G₀W₀ in our tests."], "values": {"refractive_index_at_long_wavelengths": 1.49, "electronic_permittivity": 2.21, "refractive_index_at_589_nm": 1.49, "refractive_index_at_589_nm_by_polarisation": {"along b": 1.48, "at 4° from c": 1.49, "nearly perpendicular to the bc plane": 1.51}, "birefringence_at_long_wavelengths": 0.035, "birefringence_at_589_nm": 0.036, "abbe_number": 85, "onset_of_direct_absorption_at_1_per_μm_eV": 6.68, "onset_above_band_gap_eV": 0.08, "onset_of_direct_absorption_at_10_per_μm_eV": 8.29, "direct_absorption_at_589_nm_per_μm": 0, "efficiency_of_an_ideal_solar_cell_0.5_μm_thick_by_direct_absorption_percent": 0.0}, "structure": {"cell": {"a": 9.43, "b": 6.397, "c": 9.962, "beta": 106.08}, "sites": [["C", "2a", 0.0129, 0, 0.1942], ["C", "2a", 0.0577, 0.2923, 0.7881], ["C", "2a", 0.0832, 0.6403, 0.9145], ["C", "2a", 0.1647, 0.8654, 0.5062], ["C", "2a", 0.1891, 0.031, 0.4047], ["C", "2a", 0.2616, 0.9459, 0.2941], ["C", "2a", 0.3702, 0.2806, 0.2176], ["C", "2a", 0.4034, 0.0659, 0.292], ["C", "2a", 0.4944, 0.9314, 0.2147], ["H", "2a", 0.0197, 0.6897, 0.2842], ["H", "2a", 0.0267, 0.7876, 0.9183], ["H", "2a", 0.0288, 0.7923, 0.6087], ["H", "2a", 0.0936, 0.2133, 0.8887], ["H", "2a", 0.1093, 0.5665, 1.0169], ["H", "2a", 0.1532, 0.3182, 0.7487], ["H", "2a", 0.1866, 0.6706, 0.8895], ["H", "2a", 0.2542, 0.1562, 0.4672], ["H", "2a", 0.2925, 0.7818, 0.3165], ["H", "2a", 0.4199, 0.6501, 0.5594], ["O", "2a", 0.0535, 0.1148, 0.3237], ["O", "2a", 0.0489, 0.9086, 0.5498], ["O", "2a", 0.1515, 0.9688, 0.1654], ["O", "2a", 0.2443, 0.7145, 0.5444], ["O", "2a", 0.4802, 0.0947, 0.4309], ["F", "2a", 0.2654, 0.3847, 0.2591], ["F", "2a", 0.3249, 0.2648, 0.0782], ["F", "2a", 0.4076, 0.8288, 0.1052], ["F", "2a", 0.4107, 0.5468, 0.8329], ["F", "2a", 0.4259, 0.29, 0.6971], ["F", "2a", 0.4911, 0.4002, 0.2505]], "relaxed_in": "r²SCAN+rVV10", "starting_structure": "a measured one from the Crystallography Open Database"}, "ground_state": {"method": "r²SCAN+rVV10", "program": "dft", "energy_above_hull_meV_per_atom": 244, "magnetic_order": "none"}, "notes_on_the_results": {"notes": ["Every transition is moved up by 1.36 eV, which makes the least direct gap 6.68 eV, as in HSE06. The band gap in HSE06 is 6.60 eV, and without phonons nothing is absorbed between the two.", "The transition across r²SCAN+rVV10's least direct gap, at a point near k = (0.06, 0.42, 0.06), is weak: its Kane energy 2|p|²/m is 0.03 eV, as a mean over polarisations. Several states lie at each end, and the Kane energy is summed over those at one end. The first transition at that point whose mean Kane energy is 1 eV or more lies 1.67 eV higher.", "Some polarisation reaches 1 per μm at 6.68 eV, and each has done so by 7.04 eV. But they don't all reach it at once until 8.00 eV.", "Up to 14 eV, the mean ε₂, smoothed by 0.1 eV, has a peak of 1.5 at 8.4 eV.", "The remaining notes are on the crystal's structure and ground state.", "Its volume ends 6% smaller than in the measured structure from which it began. The calculation leaves out thermal and zero-point expansion."]}, "run_times": {"this_property": ["HSE06 single point with band energies (60 atoms, 12 k-points, bands at 8 k-points): 1.7 min on 16 vCPUs (Intel Xeon).", "r²SCAN+rVV10 single point with independent-particle optics (60 atoms, 32 k-points, 16-point k-mesh for the optics, 260 bands, k·p interpolation between the k-points): 57 s on 16 vCPUs (Intel Xeon).", "r²SCAN+rVV10 single point with independent-particle optics (60 atoms, 32 k-points, 1 k-point for the optics, 97 empty bands): 64 s on 16 vCPUs (Intel Xeon).", "Together these used 60 vCPU-minutes."]}}